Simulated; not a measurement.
{"formula": "Tl3Zn2VF9", "space_group": "P-3m1", "property": "magnetic ordering temperature, exchange couplings and magnons", "method": {"name": "r²SCAN+U (U = 1 eV on V) fit to collinear orders' energies, with a classical Monte Carlo", "program": "The DFT code and UppASD 6.0.2", "known_error": "On oxides and fluorides with a U it was mostly too low, and came within a quarter of the measured ordering temperature for 7 of 9 in our first test but only 1 of 11 in a second, where it gave 0.1 to 2 times the measured one, and it was far too high for a ferromagnetic iodide."}, "notes": ["These values belong to the calculated collinear order, which may well not be the real one, and another order would have others.", "The couplings are from the energies of collinear orders, with the relaxed crystal held. 6 runs were made, in cells of up to 30 atoms. The k-meshes have 24 to 36 points.", "They are fitted to E = −Σ J e·e over pairs of unit vectors, so a positive J favours parallel spins. There are 3 couplings, out to 9.3 Å, which take in those of longer bonds. They have as many terms as there are energies, so nothing tests the fit.", "The Curie–Weiss temperature is much rougher than an ordering temperature, and can have the wrong sign where couplings compete.", "A coupling's neighbours are the number of such pairs that an atom of its first site has, on average.", "With the same couplings, quantum spins S would have mean-field and Curie–Weiss temperatures (S + 1)/S times as large as these classical ones.", "With a U the couplings and magnons may still be too strong. Classical spins order too low, which can hide that in the temperature.", "The values leave out spin–orbit coupling.", "The remaining notes are on the crystal's structure and ground state.", "In our tests on five chlorides and bromides, the gap in r²SCAN with a U was up to 1.5 eV too narrow. We have tested no fluoride, whose gap may be several eV too narrow.", "With spin–orbit coupling a gap in r²SCAN+U is usually too narrow, so it needn't be nearer the real one than the gap without.", "r²SCAN+U can choose the wrong magnetic order, or give one to a crystal that really has none."], "caution": "The crystal's structure or ground state is in some doubt; see the notes after the results.", "values": {"curie_temperature_K": 0.51, "mean_field_temperature_K": 0.71, "curie_weiss_temperature_K": 0.71, "model_keeps_the_order": true, "magnon_bandwidth_meV": 0.18, "spin_wave_stiffness_meV_Å2": 0.72, "exchange_stiffness_pJ_per_m": 0.0, "mean_spins_with_what_they_induce_μB": {"V": 3.0}, "chief_couplings": [{"pair": "V–V", "distance_Å": 5.86, "neighbours": 6, "J_meV": 0.03}, {"pair": "V–V", "distance_Å": 7.18, "neighbours": 2, "J_meV": 0.01}, {"pair": "V–V", "distance_Å": 9.27, "neighbours": 12, "J_meV": 0.0}]}, "structure": {"cell": {"a": 5.86, "c": 7.18}, "sites": [["Tl", "1a", 0, 0, 0], ["Tl", "2d", "1/3", "2/3", 0.3327], ["Zn", "2d", "1/3", "2/3", 0.8361], ["V", "1b", 0, 0, 0.5], ["F", "3e", 0.5, 0, 0], ["F", "6i", 0.1692, 0.8308, 0.6704]], "relaxed_in": "r²SCAN+U (U = 1 eV on V)", "starting_structure": "a calculated one from the Alexandria database"}, "ground_state": {"method": "r²SCAN+U", "program": "dft", "energy_above_hull_meV_per_atom": 1, "magnetic_order": "ferromagnetic", "kind_of_order_is_decided_in_this_method": false}, "notes_on_the_results": {"notes": ["All of one atom's couplings add up to: V +0.18 meV.", "In the model this order is stable against every small turn, so no spiral, canting or other order lies lower.", "The magnons are from linear spin-wave theory without anisotropy. Their stiffness is the geometric mean of three principal values that run from 0.40 to 0.97 meV Å².", "The remaining notes are on the crystal's structure and ground state.", "The magnetic order is undecided, since the lowest states are too close to rank with confidence."]}, "run_times": {"this_property": ["r²SCAN+U single point, 4 runs (30 atoms, 24 k-points, spin-polarised): 15 to 20 s each on 16 vCPUs (Intel Xeon), summing to 69 s.", "r²SCAN+U single point, 2 runs (30 atoms, 36 k-points, spin-polarised): 29 to 42 s each on 4 vCPUs (Intel Xeon).", "UppASD, classical Heisenberg Monte Carlo temperature scan with the model's ground state and spin waves (1 spin and 10 couplings per cell, supercells of some thousands of spins): 17 s on 16 vCPUs (Intel Xeon).", "Together these used 28 vCPU-minutes."]}}